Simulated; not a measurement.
{"property": "hyperfine couplings of a paramagnetic defect, as ESR and ENDOR would see them", "host": "hexagonal La₂O₃", "formula": "La2O3", "defect": "Hf on a site of La next to a vacancy of O", "symbol": "Hf_La–v_O", "charge": -3, "spin_S": "1", "lies_on": "site 2 of O's 2 kinds (4 La at a mean 2.39 Å in the crystal)", "method": "Every coupling is calculated by DFT, and not measured, in the plane-wave PAW program VASP 6.6.1 (a patched build), with the tensors as in Szász, Hornos, Marsman and Gali (Phys. Rev. B 88, 075202). Each is under its method's name: the screened hybrid HSE06; DD-PBE0, an unscreened hybrid with a share of 1/ε∞ = 0.225 of exact exchange (with ε∞ from r²SCAN in our DFT code); the meta-GGA r²SCAN; or the GGA PBEsol. With less exact exchange a trapped carrier tends to spread further. The cell has 120 sites, on r²SCAN's lattice from our DFT code, with the Γ point alone, a cutoff of 400 eV and the PAW files Hf_sv, La_GW and O. The starting structure and the spin came from an earlier search over sites, shapes and spins, in r²SCAN and HSE06 in our DFT code. HSE06 relaxed it at that spin, aiming at forces under 0.05 eV/Å. Each method was then made self-consistent at that one structure and spin, from HSE06's orbitals. The contact term includes VASP's perturbative term for the core's polarisation at O, which VASP finds with a GGA's potential in every method. It leaves out the frozen core's polarisation at Hf and La. No quadrupole coupling is given for Hf and La, as the field gradient there depends too much on the PAW file or on spin–orbit coupling. No zero-field splitting is given, since this method can't give one for spins on heavier atoms or on separate anions. The calculation is scalar-relativistic, with no spin–orbit coupling, and so has no g shift and no orbital term. It has no vibrations either. Nuclear spins, moments and abundances are from EasySpin's table, after Stone (IAEA INDC(NDS)-0658 and 0650).", "lab_check": "Couplings of a host's own d metal, or of a guest like it, with spin in its d shell are hardly checked, and may be as poor as those of other transition metals. For transition-metal guests' own nuclei, the method missed its check against 28 measured couplings: HSE06's median error in a coupling's size was 39%, with 8 within 30%. DD-PBE0's was 39%, r²SCAN's 51% and PBEsol's 48%. Even the 16 d³ and d⁵ ions of V to Fe, which have little orbital moment, were all too small in size in HSE06, by 30 to 57%. The 5 d⁷ and d⁸ ions of Co, Ni and Cu, whose orbital term is left out, were all too large, by 15 to 216%. For nuclei other than transition-metal guests' own, the method passed its check against 73 measured couplings of 45 centres: HSE06's median error in a coupling's size was 7%, with 65 within 30%. DD-PBE0's was 7%, r²SCAN's 10% and PBEsol's 19%. HSE06's median error in 16 measured quadrupole couplings' sizes was 8%, and 58 of 71 centres had the point group of their source's model. Signs weren't checked, and many of the measured values were read from abstracts or from others' tables. Another 8 measured centres have no finished calculation.", "known_error": "In tests in HSE06 on a few centres, the largest coupling of the atom with the most spin changed by up to 7% in a cell twice as large (5 centres, in SiC, AlN, Si₃N₄ and HfO₂), by up to 3% with a higher cutoff and finer grids (9 centres), and by under 1% when relaxed further (10). In the first two of those tests, weaker couplings changed by up to 11% and 6%. All of those were at the Γ point. For five more centres in smaller cells of InGaZnO₄, In₂O₃ and ZnO, three of them at a mean-value point, the higher cutoff and finer grids changed none by over 4%. In narrower gaps the spin reaches further, and the errors are larger: for Se⁺ in Si, in PBEsol, 512 sites on a mesh changed the nearest Si's coupling by about 20%, and a weaker one by over a factor of two. Each PAW file was tested on a few small radicals or free ions, against all-electron X2C in PySCF in the same functional, with the coupling's operator by our own code. Each isotope below has VASP's error in a for the worst test with s-like spin, and for the worst with pure p or d spin, whose a comes from polarisation alone, where there was such a test. Those errors are percentages of the all-electron HSE06 value, and a positive one lies on the side away from zero. With p or d spin, much of r²SCAN's and PBEsol's difference from HSE06 in a is this error in the core's treatment, so b and the atoms' spins compare the functionals more fairly. The field gradients weren't tested in that way. Quadrupole couplings of B, Zn, Ga, Ge and In may be somewhat off. Searching 61 defects again, with three times the random moves, found a lower state at 7 of their 183 stable charges (4%).", "definitions": "Couplings are for H = S·A·I, with the state's whole spin S, and include the sign of the isotope's magnetic moment. The isotropic part a is the contact term. The axial part b is half of the dipolar principal value of largest size, so an axial tensor has a + 2b along its axis and a − b across it. At g = 2, 28.0 MHz splits a line by 1 mT. Vzz is the electric field gradient's principal value of largest size, and η is |Vxx − Vyy|/|Vzz|. In the methods other than HSE06, b and Vzz are from the principal values whose axes lie nearest to HSE06's. An atom's spin is the net spin, in electrons, of all the space that is nearer to it than to any other atom, so a vacancy's is shared among its neighbours. The parts by angular momentum are those within its PAW sphere, which misses much of a diffuse orbital and can take in some of a neighbour's. Places are in Å from the defect's middle. They and the axes are in the Cartesian frame of the primitive cell below. A small v is a vacancy.", "notes": ["Another state, with S = 0, was relaxed too, and in HSE06 lies 0.03 eV above this one, which is too close to tell which is the ground state.", "Spin lies in the d shell of La. Except in high-spin d⁵ and octahedral d³, the missing orbital term can change its couplings by up to a factor of three, or even their sign."], "structure_in_HSE06": {"in_words": "One Hf lies 0.47 Å from a 7-fold site of La, with 3 O at 2.04 Å. A 4-fold site of O is empty, 1.99 Å from the Hf.", "atoms_as_element_x_y_z_spin": ["Hf 0.00 -0.04 -0.99 0.10", "O 1.82 -0.93 -1.21 0.04", "O -1.82 -0.93 -1.19 0.04", "O 0.00 2.00 -0.97 0.10", "La -1.81 -1.05 1.63 0.33", "La 1.82 -1.05 1.64 0.33", "La 0.00 2.17 1.64 0.39", "O -2.03 1.22 3.18 0.06", "O 2.03 1.22 3.18 0.06", "O 0.00 -2.34 3.21 0.04", "O -0.01 -2.58 -3.02 -0.01", "O -2.22 1.43 -3.07 0.00", "O 2.22 1.43 -3.08 0.00", "La 0.00 0.04 4.65 0.14", "La -1.87 -3.32 -1.39 -0.01", "La 1.87 -3.32 -1.40 -0.01"]}, "spin_on_all_atoms_by_element": {"HSE06": {"Hf": 0.1, "La": 1.32, "O": 0.58}, "DD-PBE0": {"Hf": 0.11, "La": 1.31, "O": 0.58}, "r²SCAN": {"Hf": 0.1, "La": 1.34, "O": 0.55}, "PBEsol": {"Hf": 0.13, "La": 1.3, "O": 0.57}}, "isotopes": {"¹⁷⁷Hf": {"I": "7/2", "γ/2π_MHz/T": 1.728, "Q_barn": 3.37, "natural_abundance_percent": 18.6, "tests_on_radicals": {"with pure d spin": "none", "with s-like spin": {"all_electron_a_in_HSE06_MHz": 511, "VASP's_error_percent": {"HSE06": 10, "r²SCAN": 10, "PBEsol": 12}}, "VASP's_error_in_b_in_HSE06_percent": -7}}, "¹³⁹La": {"I": "7/2", "γ/2π_MHz/T": 6.061, "Q_barn": 0.2, "natural_abundance_percent": 99.91, "tests_on_radicals": {"with pure d spin": "none", "with s-like spin": {"all_electron_a_in_HSE06_MHz": 2920, "VASP's_error_percent": {"HSE06": -8, "r²SCAN": -11, "PBEsol": -17}}, "VASP's_error_in_b_in_HSE06_percent": -2}}, "¹⁷O": {"I": "5/2", "γ/2π_MHz/T": -5.774, "Q_barn": -0.0256, "natural_abundance_percent": 0.038, "tests_on_radicals": {"with s-like spin": {"all_electron_a_in_HSE06_MHz": -275, "VASP's_error_percent": {"HSE06": 3, "r²SCAN": 15, "PBEsol": 6}}, "with pure p spin": {"all_electron_a_in_HSE06_MHz": -58.8, "VASP's_error_percent": {"HSE06": 5, "r²SCAN": 69, "PBEsol": 19}}, "VASP's_error_in_b_in_HSE06_percent": 2}}}, "about_the_shells": "No symmetry was imposed on the runs. The approximate point group has those of the crystal's operations that keep the nearby atoms within 0.07 Å (0.2 Å in a flexible network, if its bonds match), and the main spins and their couplings within 15%, in HSE06 or on a mesh if one was run. Spins and tensors are averaged over it, since the supercell and its k-point often have less symmetry than the defect. Where they split like nuclei by more than that, the group found is too low. A shell is the nuclei of one element that lie about as far from the defect's middle and whose principal values match within about 5% of the largest, by symmetry or by chance. Its values are their mean, and its place, neighbours and axis are those of one of them. Only the defect's own atoms, those with the most spin and the most strongly coupled are given, and none that lies nearly as close to the defect's image in the next cell. The values are for one frozen structure, whose spin can be gathered on fewer atoms than ESR finds. A real centre that hops or tunnels between like distortions shows their average, and one on another of the host's sites may differ.", "approximate_point_group": "Cs", "shells": [{"nucleus": "¹⁷⁷Hf", "count": 1, "role": "the defect's own", "place_Å": "0.00 -0.04 -0.99", "from_the_nearest_atom_with_the_most_spin_Å": 3.44, "neighbours": "3 O at 2.04 Å", "spin_on_each_atom": {"HSE06": 0.104, "DD-PBE0": 0.106, "r²SCAN": 0.102, "PBEsol": 0.129}, "spin_in_its_sphere_in_HSE06": {"s": -0.004, "p": 0.004, "d": 0.046}, "isotropic_a_MHz": {"HSE06": -79.2, "DD-PBE0": -76.6, "r²SCAN": -82.4, "PBEsol": -43.7}, "axial_b_MHz": {"HSE06": -3.31, "DD-PBE0": -3.25, "r²SCAN": -3.22, "PBEsol": -2.46}, "principal_values_in_HSE06_MHz": [-85.9, -77.1, -74.7], "axis_of_b_in_HSE06": "0.00 0.97 -0.26"}, {"nucleus": "¹³⁹La", "count": 2, "place_Å": "1.82 -1.05 1.64", "from_the_nearest_atom_with_the_most_spin_Å": 3.69, "neighbours": "6 O at 2.40 to 3.03 Å", "spin_on_each_atom": {"HSE06": 0.334, "DD-PBE0": 0.331, "r²SCAN": 0.337, "PBEsol": 0.294}, "spin_in_its_sphere_in_HSE06": {"s": 0.005, "p": 0.015, "d": 0.124, "f": 0.014}, "isotropic_a_MHz": {"HSE06": 100.0, "DD-PBE0": 96.8, "r²SCAN": 122, "PBEsol": 75.7}, "axial_b_MHz": {"HSE06": 9.32, "DD-PBE0": 9.43, "r²SCAN": 9.27, "PBEsol": 9.0}, "principal_values_in_HSE06_MHz": [119, 96.4, 84.9], "axis_of_b_in_HSE06": "0.74 -0.67 0.03"}, {"nucleus": "¹³⁹La", "count": 1, "place_Å": "0.00 0.04 4.65", "from_the_nearest_atom_with_the_most_spin_Å": 3.69, "neighbours": "7 O at 2.36 to 2.79 Å", "spin_on_each_atom": {"HSE06": 0.14, "DD-PBE0": 0.14, "r²SCAN": 0.144, "PBEsol": 0.14}, "spin_in_its_sphere_in_HSE06": {"s": 0.003, "p": 0.008, "d": 0.036, "f": 0.017}, "isotropic_a_MHz": {"HSE06": 81.3, "DD-PBE0": 80.1, "r²SCAN": 83.0, "PBEsol": 73.5}, "axial_b_MHz": {"HSE06": 9.53, "DD-PBE0": 9.65, "r²SCAN": 9.11, "PBEsol": 8.83}, "principal_values_in_HSE06_MHz": [100, 71.8, 71.7], "axis_of_b_in_HSE06": "0.00 0.01 1.00"}, {"nucleus": "¹³⁹La", "count": 1, "role": "the one with the most spin in HSE06", "place_Å": "0.00 2.17 1.64", "neighbours": "6 O at 2.38 to 3.01 Å", "spin_on_each_atom": {"HSE06": 0.387, "DD-PBE0": 0.384, "r²SCAN": 0.388, "PBEsol": 0.347}, "spin_in_its_sphere_in_HSE06": {"s": 0.004, "p": 0.016, "d": 0.14, "f": 0.021}, "isotropic_a_MHz": {"HSE06": 55.0, "DD-PBE0": 51.5, "r²SCAN": 79.0, "PBEsol": 38.8}, "axial_b_MHz": {"HSE06": -5.68, "DD-PBE0": -5.73, "r²SCAN": -5.43, "PBEsol": -5.23}, "principal_values_in_HSE06_MHz": [65.2, 56.1, 43.6]}, {"nucleus": "¹³⁹La", "count": 1, "place_Å": "0.00 -4.42 1.62", "from_the_nearest_atom_with_the_most_spin_Å": 6.58, "neighbours": "7 O at 2.39 to 2.82 Å", "spin_on_each_atom": {"HSE06": -0.01, "DD-PBE0": -0.01, "r²SCAN": -0.01, "PBEsol": -0.002}, "spin_in_its_sphere_in_HSE06": {"p": -0.001, "d": -0.005}, "isotropic_a_MHz": {"HSE06": 6.59, "DD-PBE0": 6.66, "r²SCAN": 5.75, "PBEsol": 7.08}, "axial_b_MHz": {"HSE06": -0.27, "DD-PBE0": -0.28, "r²SCAN": -0.35, "PBEsol": -0.14}, "principal_values_in_HSE06_MHz": [7.0, 6.71, 6.05], "axis_of_b_in_HSE06": "0.00 0.94 -0.33"}, {"nucleus": "¹⁷O", "count": 1, "place_Å": "0.00 2.00 -0.97", "from_the_nearest_atom_with_the_most_spin_Å": 2.61, "neighbours": "1 Hf at 2.04 Å and 3 La at 2.43 to 2.61 Å", "spin_on_each_atom": {"HSE06": 0.095, "DD-PBE0": 0.095, "r²SCAN": 0.091, "PBEsol": 0.079}, "spin_in_its_sphere_in_HSE06": {"s": 0.001, "p": 0.027}, "isotropic_a_MHz": {"HSE06": -2.95, "DD-PBE0": -2.82, "r²SCAN": -4.93, "PBEsol": -0.82}, "core's_part_of_a_in_HSE06_MHz": 2.4, "axial_b_MHz": {"HSE06": -1.96, "DD-PBE0": -1.98, "r²SCAN": -1.94, "PBEsol": -1.67}, "principal_values_in_HSE06_MHz": [-6.86, -2.21, 0.23], "axis_of_b_in_HSE06": "1.00 0.00 0.00", "quadrupole_coupling_eQVzz/h_MHz": {"HSE06": -1.0, "DD-PBE0": -1.01, "r²SCAN": -0.95, "PBEsol": -1.03}, "η_in_HSE06": 0.9}, {"nucleus": "¹⁷O", "count": 1, "place_Å": "0.00 -0.02 7.13", "from_the_nearest_atom_with_the_most_spin_Å": 5.91, "neighbours": "4 La at 2.35 to 2.48 Å", "spin_on_each_atom": {"HSE06": 0.006, "DD-PBE0": 0.006, "r²SCAN": 0.005, "PBEsol": 0.005}, "spin_in_its_sphere_in_HSE06": {"s": 0.001, "p": 0.002}, "isotropic_a_MHz": {"HSE06": -3.36, "DD-PBE0": -3.31, "r²SCAN": -3.14, "PBEsol": -2.79}, "core's_part_of_a_in_HSE06_MHz": 0.16, "axial_b_MHz": {"HSE06": -0.3, "DD-PBE0": -0.3, "r²SCAN": -0.28, "PBEsol": -0.22}, "principal_values_in_HSE06_MHz": [-3.97, -3.07, -3.04], "axis_of_b_in_HSE06": "0.00 0.05 1.00", "quadrupole_coupling_eQVzz/h_MHz": {"HSE06": -0.67, "DD-PBE0": -0.67, "r²SCAN": -0.64, "PBEsol": -0.73}, "η_in_HSE06": 0.18}, {"nucleus": "¹⁷O", "count": 2, "place_Å": "1.82 -0.93 -1.21", "from_the_nearest_atom_with_the_most_spin_Å": 4.58, "neighbours": "1 Hf at 2.04 Å and 4 La at 2.36 to 3.16 Å", "spin_on_each_atom": {"HSE06": 0.038, "DD-PBE0": 0.039, "r²SCAN": 0.038, "PBEsol": 0.038}, "spin_in_its_sphere_in_HSE06": {"p": 0.006}, "isotropic_a_MHz": {"HSE06": -0.73, "DD-PBE0": -0.71, "r²SCAN": -2.04, "PBEsol": 0.03}, "core's_part_of_a_in_HSE06_MHz": 0.59, "axial_b_MHz": {"HSE06": -1.26, "DD-PBE0": -1.26, "r²SCAN": -1.32, "PBEsol": -0.96}, "principal_values_in_HSE06_MHz": [-3.24, 0.88, 0.19], "axis_of_b_in_HSE06": "0.05 0.82 0.57", "quadrupole_coupling_eQVzz/h_MHz": {"HSE06": -2.06, "DD-PBE0": -2.08, "r²SCAN": -2.0, "PBEsol": -2.12}, "η_in_HSE06": 0.56}], "agreement_between_methods": {"about": "Each is against HSE06. The overlap is 1 − Σ|s − s′|/Σ(|s| + |s′|) over all atoms, and is 1 where their spins are the same. The counts and the mean are over the shells above that have a principal value of 5 MHz or more in HSE06, and the mean is of the changes' sizes, in the principal value whose axis lies nearest to that of HSE06's largest. DD-PBE0 has nearly HSE06's share of exact exchange in this host, so their agreement is little test.", "DD-PBE0": {"overlap_of_the_atoms'_spins": 0.99, "shells_with_the_same_sign_of_a": "6 of 6", "same_strongest_shell": true, "mean_change_in_the_largest_principal_value_percent": 2}, "r²SCAN": {"overlap_of_the_atoms'_spins": 0.98, "shells_with_the_same_sign_of_a": "6 of 6", "same_strongest_shell": true, "mean_change_in_the_largest_principal_value_percent": 17}, "PBEsol": {"overlap_of_the_atoms'_spins": 0.91, "shells_with_the_same_sign_of_a": "6 of 6", "same_strongest_shell": true, "mean_change_in_the_largest_principal_value_percent": 24}}, "host_crystal": {"space_group": "P-3m1", "primitive_cell_Å": ["3.9352 0.0000 0.0000", "-1.9676 3.4080 0.0000", "0.0000 0.0000 6.1270"], "supercell_matrix": [[2, 4, 0], [2, -2, 0], [-1, -2, -2]], "nearest_image_Å": 13.6}, "run_times": ["a rough start in PBEsol or PBEsol+U, an HSE06 relaxation, and the couplings in HSE06 and then in the three other methods, in VASP (119 atoms): 10,204 s on 16 vCPUs (AMD EPYC).", "a rough start in PBEsol or PBEsol+U and an HSE06 relaxation of the other state, in VASP (119 atoms): 6,325 s on 16 vCPUs (AMD EPYC)."]}